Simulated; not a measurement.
{"formula": "PdCu3", "space_group": "P4/mmm", "property": "electric field gradients and quadrupole couplings", "method": {"name": "r²SCAN", "program": "our DFT code", "known_error": "In our tests on 74 crystals, 83 quadrupole couplings of various elements lay typically 10% from the measured ones, and within 25% four times in five, though small ones can be far off."}, "notes": ["The gradients are for atoms at rest. Vzz is the tensor's principal value of largest size. A coupling is the size of eQVzz/h, for the isotope's tabulated quadrupole moment Q (Stone, IAEA, INDC(NDS)-0833, 2021). A site's number counts its element's sites in the structure's order."], "caution": "Some of these results are doubtful; see the notes after them.", "values": {"sites": {"Pd1": {"Vzz_1e21_V_per_m2": null}, "Pd2": {"Vzz_1e21_V_per_m2": null}, "Pd3": {"Vzz_1e21_V_per_m2": 0.46, "asymmetry": 0.0, "isotope": "105Pd", "quadrupole_coupling_size_MHz": 7.32, "highest_NQR_line_MHz": 2.19}, "Pd4": {"Vzz_1e21_V_per_m2": null}, "Cu1": {"Vzz_1e21_V_per_m2": 2.8, "asymmetry": 0.0, "Vzz_axis": "along c", "isotope": "63Cu", "quadrupole_coupling_size_MHz": 14.9, "highest_NQR_line_MHz": 7.44}, "Cu2": {"Vzz_1e21_V_per_m2": 2.68, "asymmetry": 0.07, "Vzz_axis": "at right angles to c", "isotope": "63Cu", "quadrupole_coupling_size_MHz": 14.3, "highest_NQR_line_MHz": 7.14}, "Cu3": {"Vzz_1e21_V_per_m2": 3.01, "asymmetry": 0.0, "Vzz_axis": "along c", "isotope": "63Cu", "quadrupole_coupling_size_MHz": 16.0, "highest_NQR_line_MHz": 8.0}, "Cu4": {"Vzz_1e21_V_per_m2": 2.75, "asymmetry": 0.0, "Vzz_axis": "along c", "isotope": "63Cu", "quadrupole_coupling_size_MHz": 14.6, "highest_NQR_line_MHz": 7.31}, "Cu5": {"Vzz_1e21_V_per_m2": 2.99, "asymmetry": 0.0, "Vzz_axis": "along c", "isotope": "63Cu", "quadrupole_coupling_size_MHz": 15.9, "highest_NQR_line_MHz": 7.96}, "Cu6": {"Vzz_1e21_V_per_m2": 2.6, "asymmetry": 0.04, "Vzz_axis": "at right angles to c", "isotope": "63Cu", "quadrupole_coupling_size_MHz": 13.8, "highest_NQR_line_MHz": 6.92}, "Cu7": {"Vzz_1e21_V_per_m2": -0.88, "asymmetry": 0.03, "Vzz_axis": "along c", "isotope": "63Cu", "quadrupole_coupling_size_MHz": 4.7, "highest_NQR_line_MHz": 2.35}, "Cu8": {"Vzz_1e21_V_per_m2": 2.64, "asymmetry": 0.03, "Vzz_axis": "at right angles to c", "isotope": "63Cu", "quadrupole_coupling_size_MHz": 14.1, "highest_NQR_line_MHz": 7.03}}}, "structure": {"cell": {"a": 3.687, "c": 25.492}, "sites": [["Pd", "1a", 0, 0, 0], ["Pd", "2g", 0, 0, 0.143], ["Pd", "2h", 0.5, 0.5, 0.2853], ["Pd", "2h", 0.5, 0.5, 0.4283], ["Cu", "1c", 0.5, 0.5, 0], ["Cu", "2e", 0, 0.5, 0.5], ["Cu", "2g", 0, 0, 0.2855], ["Cu", "2g", 0, 0, 0.4286], ["Cu", "2h", 0.5, 0.5, 0.1429], ["Cu", "4i", 0, 0.5, 0.0715], ["Cu", "4i", 0, 0.5, 0.2142], ["Cu", "4i", 0, 0.5, 0.3568]], "relaxed_in": "r²SCAN", "starting_structure": "a measured one from the Crystallography Open Database"}, "ground_state": {"method": "r²SCAN", "program": "our DFT code", "energy_above_hull_meV_per_atom": 0, "magnetic_order": "none"}, "notes_on_the_results": {"notes": ["In 10²¹ V/m², Vzz comes out as −0.14 (asymmetry 0.00) at Pd1, +0.39 (asymmetry 0.00) at Pd2 and −0.06 (asymmetry 0.00) at Pd4. That isn't given as a value, since it changes much with the k-points.", "At Cu7, a coarser mesh of k-points changes the gradient by 6%.", "By Löwdin's projections, Cu1's d orbitals hold 9.80 electrons, and dxy + dx²−y² − (dxz + dyz)/2 − dz² is 0.00, with z along the axis of Vzz; Cu3's d orbitals hold 9.80 electrons, and dxy + dx²−y² − (dxz + dyz)/2 − dz² is 0.00, with z along the axis of Vzz; Cu5's d orbitals hold 9.80 electrons, and dxy + dx²−y² − (dxz + dyz)/2 − dz² is 0.00, with z along the axis of Vzz. These counts move charge from anions to cations, so they compare only between sites with like neighbours, and to about 0.03 electron. A positive imbalance makes Vzz more positive, but uneven p orbitals, which aren't counted, often outweigh it.", "The gradient at Pd3 is what is left of large parts that cancel. In our repeats of gradients over 0.3 × 10²¹ V/m² that passed our other checks, our DFT code's and VASP's sizes differed by over a quarter at 3 of 36 sites of Pd and 12 of 55 of Pt.", "At Pd3, a coarser mesh of k-points may change the gradient by up to a quarter, or by 0.04 × 10²¹ V/m² where it is small.", "The remaining notes are on the crystal's structure and ground state.", "The crystal's relaxation began in space group P4mm with 28 atoms in the primitive cell, and ended within 0.03 Å of the higher symmetry of space group P4/mmm."]}, "run_times": {"this_property": ["Our DFT code, r²SCAN single point with electric field gradients (28 atoms, 288 k-points): 42 s on 16 vCPUs (AMD EPYC).", "Our DFT code, r²SCAN single point with electric field gradients (28 atoms, 144 k-points): 82 s on 4 vCPUs (AMD EPYC).", "Our DFT code, r²SCAN single point (28 atoms, 256 k-points): 41 s on 16 vCPUs (AMD EPYC).", "Together these used 28 vCPU-minutes."]}}